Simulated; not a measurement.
{"formula": "NaMnF3", "space_group": "Pnma", "property": "relaxed structure and ground state", "method": {"name": "HSEsol", "program": "dft", "in_general": "The crystal is relaxed with density functional theory in a plane-wave PAW code, using HSEsol, a hybrid of PBEsol with a quarter of exact exchange at short range, with spin. DFT starts from a learned potential's guess (PET-MAD or PET-OMat) where that lies near the starting structure, and from the starting structure too where the guess goes far. A few collinear magnetic orders are tried wherever a moment survives, and the relaxation keeps the starting symmetry unless such an order lowers it. All this is at 0 K, for perfectly ordered crystals, without zero-point energy, spin–orbit coupling, a Hubbard U or long-range dispersion forces. Here r²SCAN relaxes each crystal first and searches its magnetic orders. HSEsol then relaxes it again on a coarser k-mesh, and its energy is corrected to the usual mesh by the change that r²SCAN shows between the two. In HSE06, where we tested it, that leaves an error of about 2 meV per atom in an insulator, and up to 20 in a metal. Where both functionals give a crystal no moments and a gap of over 0.15 eV, and r²SCAN shows that the coarser mesh displaces its structure, that is corrected in the same way.", "caveats": ["HSEsol keeps HSE06's screening length, which HSE06's authors chose partly by its agreement with 13 solids' measured band gaps, and this crystal may have been among them."]}, "structure": {"cell": {"a": 5.704, "b": 7.915, "c": 5.474}, "sites": [["Na", "4c", 0.0589, 0.25, 0.5177], ["Mn", "4a", 0, 0, 0], ["F", "4c", 0.4452, 0.25, 0.3798], ["F", "8d", 0.1972, 0.5639, 0.3071]], "relaxed_in": "HSEsol", "starting_structure": "a measured one from the Crystallography Open Database", "before_relaxation": {"space_group": "Pnma", "cell": {"a": 5.747, "b": 8.004, "c": 5.548}, "sites": [["Na", "4c", 0.0532, 0.25, 0.4926], ["Mn", "4a", 0, 0, 0], ["F", "4c", 0.4466, 0.25, 0.3792], ["F", "8d", 0.1935, 0.5578, 0.3124]]}}, "values": {"volume_Å3_per_atom": 12.36, "density_g_per_cm3": 3.63, "formation_energy_eV_per_atom": -2.902, "band_gap_eV": 4.77, "least_direct_gap_eV": 4.88, "magnetic_order": "antiferromagnetic", "net_spin_moment_μB_per_formula_unit": 0.0, "largest_atomic_spin_moment_μB": 4.22}, "measured": ["Measured at an unlisted temperature: a = 5.747 Å, b = 8.004 Å and c = 5.548 Å (Ricerca Scientifica 39, 21, 1969; COD 1527946). The relaxed volume is 3.2% smaller. In the measured cell, the relaxed fractional coordinates put every atom within 0.15 Å of its measured place."], "notes_on_the_results": {"notes": ["Relaxed NaMnF₃: space group Pnma, 20 atoms in the primitive cell, 12.36 Å³ per atom, 3.63 g/cm³", "Neighbours: Na has 8 F at 2.27 to 2.85 Å [1 more F at 3.36 Å]. Mn has 6 F (4 at 2.09 and 2 at 2.11 Å) [MnF₆ octahedron, angles 87 to 93°]. F1 has 2 Mn at 2.11 Å and 2 Na at 2.27 and 2.33 Å. F2 has 2 Mn at 2.09 Å and 3 Na (1 at 2.29, 1 at 2.57 and 1 at 2.85 Å). The shortest Na–Mn distance is 3.20 Å, Na–Na 3.82 Å and Mn–Mn 3.95 Å.", "Formation energy: −2.902 eV per atom, from bcc Na (space group Im-3m), antiferromagnetic δ-Mn (space group Im-3m, not its usual form) and F₂ molecules.", "Magnetism: antiferromagnetic, with no net moment. Spins are opposed in all of the Mn–Mn pairs at 3.95 Å and in none at 5.47 Å. The spins form alternating (110) layers, 2.3 Å apart. The pairs that F bridges at over 140° are Mn–F–Mn at 3.95 Å (143°), all opposed. The moments within atomic spheres, whose radii are about 0.4 of each atom's shortest bond and so grow with it, are Mn ±4.22 μB. r²SCAN searched the magnetic orders from 17 collinear starts, and its best with opposed spins was then relaxed in HSEsol, as were parallel spins. In HSEsol it lies 29 meV per Mn below them. In r²SCAN itself, the best order with opposed spins lies 37 meV per Mn below parallel spins.", "r²SCAN had relaxed the crystal to 12.55 Å³ per atom.", "Band gap (HSEsol): 4.77 eV, indirect, from the zone-boundary point k = (0, 0.5, 0.5) to Γ. The least direct gap is 4.88 eV, at Γ. On this structure r²SCAN's gap is 3.08 eV, and its least direct gap is 3.19 eV. Here k is in the reciprocal axes of the conventional cell."]}, "run_times": {"this_calculation": ["r²SCAN single point, 18 runs (spin-polarised): from 7 s (20 atoms, 24 k-points, light settings) to 36 s (40 atoms, 12 k-points, light settings) on 4 vCPUs, summing to 5.0 min.", "r²SCAN single point, 8 runs (spin-polarised): from 6 s (40 atoms, 16 k-points, light settings) to 32 s (20 atoms, 150 k-points) on 16 vCPUs, summing to 91 s.", "r²SCAN relaxation (20 atoms, 36 k-points, spin-polarised, 6 steps): 9 s on 16 vCPUs (Intel Xeon).", "HSEsol single point, 4 runs (20 atoms, 18 k-points, spin-polarised): 87 s to 2.2 min each on 16 vCPUs, summing to 6.7 min.", "PBEsol+U single point, 2 runs (20 atoms, 18 k-points, spin-polarised): 12 to 14 s each on 4 vCPUs (Intel Xeon).", "HSEsol relaxation, 2 runs (20 atoms, 18 k-points, spin-polarised, 4 steps): 3.5 to 4.1 min each on 16 vCPUs (AMD EPYC).", "r²SCAN single point with band energies, 2 runs (20 atoms, 150 k-points, spin-polarised): 12 s (bands at 20 k-points) and 17 s (bands at 93 k-points) on 16 vCPUs (AMD EPYC).", "HSEsol single point with band energies (20 atoms, 24 k-points, bands at 2 k-points, spin-polarised): 83 s on 16 vCPUs (AMD EPYC).", "Together these used 5.1 vCPU-hours."]}}